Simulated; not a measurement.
{"formula": "Ba2YUS6", "space_group": "P2_1/c", "property": "magnetic ordering temperature, exchange couplings and magnons", "method": {"name": "r²SCAN+rVV10 fit to collinear orders' energies, with a classical Monte Carlo", "program": "The DFT code and UppASD 6.0.2", "known_error": "Our tests had too few crystals with such spins to give its error."}, "notes": ["The couplings are from the energies of collinear orders, with the relaxed crystal held. 13 runs were made, in cells of up to 40 atoms. The k-meshes have 12 to 24 points.", "The Curie–Weiss temperature is much rougher than an ordering temperature, and can have the wrong sign where couplings compete.", "With the same couplings, quantum spins S would have mean-field and Curie–Weiss temperatures (S + 1)/S times as large as these classical ones.", "The remaining notes are on the crystal's structure and ground state.", "A partly filled 5f shell has several states in r²SCAN, and a calculation can end in one that is up to 0.1 eV per atom above the lowest, with another gap and another ranking of the magnetic orders.", "The ground state's moments on uranium are the spins alone, without the orbital moments that spin–orbit coupling brings. The real moments on uranium, and their order, may be quite different, or they may vanish.", "r²SCAN puts the filled 5f levels of uranium too high and the empty ones too low, so the real gap may be much wider than r²SCAN's.", "With spin–orbit coupling a gap in r²SCAN+rVV10 is usually too narrow, so it needn't be nearer the real one than the gap without.", "r²SCAN+rVV10 can choose the wrong magnetic order, or give one to a crystal that really has none."], "caution": "Some of these results are doubtful; see the notes after them.", "values": {"neel_temperature_K": null}, "structure": {"cell": {"a": 7.168, "b": 7.399, "c": 12.529, "beta": 124.9}, "sites": [["Ba", "4e", 0.2658, 0.0605, 0.7498], ["Y", "2a", 0, 0, 0], ["U", "2d", 0.5, 0, 0.5], ["S", "4e", 0.1704, 0.0169, 0.2546], ["S", "4e", 0.2501, 0.6988, 0.0432], ["S", "4e", 0.3473, 0.2086, 0.0446]], "relaxed_in": "r²SCAN+rVV10", "starting_structure": "a calculated one from the Alexandria database"}, "ground_state": {"method": "r²SCAN+rVV10", "program": "dft", "energy_above_hull_meV_per_atom": 0, "magnetic_order": "antiferromagnetic"}, "notes_on_the_results": {"notes": ["The fit is too poor for any of the figures below to be given as a value. Such a misfit comes from couplings of more than two spins, from orbitals that are filled differently in different orders, or from longer couplings than could be fitted.", "They are fitted to E = −Σ J e·e over pairs of unit vectors, so a positive J favours parallel spins. There are 4 couplings, out to 7.4 Å, which take in those of longer bonds. Of the couplings, 3 are too small to tell from none, and taken as none. The fit misses the energies by 0.56 meV per spin, where those energies span 2.2 meV per spin. The spins are U 1.0 μB, by the orders' net moments. Spin–orbit coupling is left out, and the functional describes the f moments of U badly, so what follows may be far from the truth.", "The chief couplings in meV, each with the first atom's number of such neighbours and how their spins lie: U–U −0.64 (2 at 7.17 Å, opposed).", "All of one atom's couplings add up to: U +1.27 meV. In such a sum each counts as positive where it favours this order. In the model, parallel spins lie 1.3 meV per spin above this order, with the structure held.", "In the model this order is stable against every small turn, so no spiral, canting or other order lies lower.", "In a classical Monte Carlo (UppASD) it orders at 0.13 K, against 4.9 K in mean field. Its couplings of over a twentieth of the strongest join the spins only into chains. The Monte Carlo's figure then rests on what little holds the order together, and on the shape of the sample that was simulated, so it isn't given as a value. Whether and where the real crystal orders would also depend on quantum fluctuations and on the anisotropy, which is left out. The Curie–Weiss temperature is −4.9 K for these classical spins.", "Magnons, by UppASD's linear spin-wave theory without anisotropy: their band is 2.5 meV wide, and long waves travel at 2.8 km/s in the fastest direction. The long waves' speed in the slowest direction couldn't be settled.", "The remaining notes are on the crystal's structure and ground state.", "The spins lie 7.2 Å or more apart and hardly couple, so they would be paramagnetic at all but the lowest temperatures.", "The ground state's band edges weren't searched for again with spin–orbit coupling, so its gap with that may be too wide."]}, "run_times": {"this_property": ["r²SCAN+rVV10 single point, 13 runs (spin-polarised): from 12 s (20 atoms, 24 k-points) to 68 s (40 atoms, 12 k-points) on 16 vCPUs (Intel Xeon), summing to 7.4 min.", "UppASD, classical Heisenberg Monte Carlo temperature scan with the model's ground state and spin waves (4 spins and 4 couplings per cell, supercells of some thousands of spins): 24 s on 16 vCPUs (AMD EPYC).", "Together these used 2.1 vCPU-hours."]}}